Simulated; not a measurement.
{"formula": "Y8CoIr2", "space_group": "C2/m", "property": "electric field gradients and quadrupole couplings", "method": {"name": "r²SCAN", "program": "dft", "known_error": "These runs use's own PAW data, which differ from the ground state's."}, "notes": ["The gradients are for atoms at rest. Vzz is the tensor's principal value of largest size. A coupling is the size of eQVzz/h, for the isotope's tabulated quadrupole moment Q (Stone, IAEA, INDC(NDS)-0833, 2021). A site's number counts its element's sites in the structure's order.", "Spin–orbit coupling is left out, which can move the gradients at and beside Ir. In our tests it moved some heavy elements' by next to nothing, and Bi's in Bi₂Se₃ by over half.", "The remaining notes are on the crystal's structure and ground state.", "r²SCAN puts the magnetic metals Cr, Fe and Co too low in energy beside many of their compounds, so one that has been made can seem unstable, most of all where that element is among its competing phases."], "caution": "Some of these results are doubtful; see the notes after them.", "values": {"sites": {"Y1": {"Vzz_1e21_V_per_m2": -11.1, "asymmetry": 0.05}, "Y2": {"Vzz_1e21_V_per_m2": 7.25, "asymmetry": 0.74}, "Y3": {"Vzz_1e21_V_per_m2": 5.58, "asymmetry": 0.29}, "Co": {"Vzz_1e21_V_per_m2": 2.94, "asymmetry": 0.76, "isotope": "59Co", "quadrupole_coupling_size_MHz": 29.9, "highest_NQR_line_MHz": 6.01}, "Ir": {"Vzz_1e21_V_per_m2": -12.9, "asymmetry": 0.41, "Vzz_axis": "at 66° to its shortest bond (to Y)", "isotope": "191Ir", "quadrupole_coupling_size_MHz": 255, "highest_NQR_line_MHz": 131}}}, "structure": {"cell": {"a": 11.94, "b": 8.472, "c": 6.488, "beta": 108.16}, "sites": [["Y", "4i", 0.1352, 0, 0.7474], ["Y", "4i", 0.422, 0, 0.221], ["Y", "8j", 0.151, 0.2028, 0.2497], ["Co", "2a", 0, 0, 0], ["Ir", "4i", 0.3179, 0, 0.5541]], "relaxed_in": "r²SCAN", "starting_structure": "a calculated one from the Alexandria database"}, "ground_state": {"method": "r²SCAN", "program": "dft", "energy_above_hull_meV_per_atom": 90, "magnetic_order": "none"}, "notes_on_the_results": {"notes": ["By Löwdin's projections in the DFT code, Ir's d orbitals hold 8.18 electrons, and dxy + dx²−y² − (dxz + dyz)/2 − dz² is 0.00, with z along the axis of Vzz. These counts move charge from anions to cations, so they compare only between sites with like neighbours, and to about 0.03 electron. A positive imbalance makes Vzz more positive, but uneven p orbitals, which aren't counted, often outweigh it.", "The gradient at Ir is less sure than the known error says.", "At Y1, Y2, Y3 and Co, a coarser mesh of k-points may change the gradient by up to a quarter, or by 0.04 × 10²¹ V/m² where it is small."]}, "run_times": {"this_property": ["r²SCAN single point with electric field gradients (11 atoms, 640 k-points): 1.8 min on 4 vCPUs (Intel Xeon).", "r²SCAN single point with electric field gradients on a coarser k-mesh as a check (11 atoms, 288 k-points): 98 s on 4 vCPUs (Intel Xeon).", "r²SCAN single point (11 atoms, 288 k-points): 23 s on 16 vCPUs (Intel Xeon).", "Together these used 20 vCPU-minutes."]}}